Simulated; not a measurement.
{"formula": "WTe2", "space_group": "P6_3/mmc", "property": "point defect", "of": {"defect": "interstitial W"}, "method": {"name": "HSE06 supercell at one k-point, with the atoms held where r²SCAN+rVV10 left them after a search in PBEsol, and corrected for its size", "program": "VASP 6.6.1, with our DFT code for the band gap and the permittivities, and pydefect 0.10.1 for the correction", "known_error": "This sort of defect wasn't checked systematically, but donors' levels deeper than 0.1 eV were 0.3 eV from measured ones on average, and anion vacancies' 0.5 eV."}, "notes": ["Charges from +4 to −4 were calculated, in a supercell of 54 atoms whose images lie 10.6 Å apart. There, at one mean-value k-point, away from Γ, VASP relaxed 38 defect structures with PBEsol, and then, with r²SCAN+rVV10, the best at each charge that the defect held. A relaxation stops, often at its first step in the second functional, once it is predicted to gain under 4 meV more in the first or 8 meV in the second, and that gain is counted. One that runs out of steps may have up to 50 meV left. The size correction (after Kumagai and Oba) uses a static permittivity of 8.3 to 18.5 by axis.", "Where W has a partly filled d or f shell, its levels are less sure, since its structures and spins come from semilocal functionals, and a hybrid too can misplace such a shell.", "Each charge's spin was chosen at a k-point that splits degenerate levels, and in PBEsol unless another came close there, so a higher one may be the true one. Only the nearest neighbours are listed, so longer bonds may be left out.", "The remaining notes are on the crystal's structure and ground state.", "A real form can lie above another if it is made at high pressure or temperature. DFT can also misrank two forms, as r²SCAN puts rutile above anatase, and hcp Co above bcc.", "Without spin–orbit coupling, a narrow gap in r²SCAN+rVV10 of a compound of Sb, Te, Hg or Tl can be too wide as well as too narrow.", "With spin–orbit coupling a gap in r²SCAN+rVV10 is usually too narrow, so it needn't be nearer the real one than the gap without."], "caution": "Some of these results are doubtful; see the notes after them.", "values": {"host_band_gap_eV": 1.24}, "structure": {"cell": {"a": 3.539, "c": 14.212}, "sites": [["W", "2c", "1/3", "2/3", 0.25], ["Te", "4f", "1/3", "2/3", 0.6234]], "relaxed_in": "r²SCAN+rVV10", "starting_structure": "a calculated one from the Materials Project"}, "ground_state": {"method": "r²SCAN+rVV10", "program": "our DFT code", "energy_above_hull_meV_per_atom": 30, "magnetic_order": "none"}, "notes_on_the_results": {"notes": ["VASP then ran HSE06 on five of the defect's structures and on the perfect cell, with the atoms held. Those are the states that were stable in r²SCAN or might become so, with any other spin that lay lowest in PBEsol but that neither of the two could hold, and the hybrid hasn't tested any other charge. The valence-band top is the perfect cell's highest level, moved by r²SCAN's step from its k-point to the true top, and the gap of 1.2 eV is HSE06's by our DFT code. These values leave out spin–orbit coupling, which narrows the ground state's gap by 0.19 eV.", "As the Fermi level rises through the gap, the defect's charge seems to go from +1 to −1. (+1/−1) isn't settled: at a charge of 0, a further electron may well be held like the one before it, but this method can't show by how much. Whatever that state's energy, the charges +1 and −1 cross 0.80 eV above the valence-band top and 0.44 eV below the conduction-band bottom, so the donor level is at least that deep. The charge of −1 may not be stable at all, since the state at a charge of 0 may lie lower.", "Counting from the valence-band top, the study from r²SCAN+rVV10's energies, in the same gap, has (+1/−1) unsettled at 0.77 eV. Not all of that study's levels are settled.", "At a charge of +1, with one unpaired electron and 67% of the atoms' spin on four W, it has 3 W at 2.60 to 2.85 Å and 6 Te at 2.68 to 2.88 Å, and one W atom has moved 1.6 Å away from it. At a charge of −1, with one unpaired electron and 50% of the atoms' spin on three W, it has 3 W at 2.58 to 2.83 Å and 6 Te at 2.69 to 2.87 Å, and one W atom has moved 1.7 Å away from it.", "In HSE06 some of the charge is in a band at a charge of −2, so that state is left out.", "These further numbers aren't settled. By HSE06's own states, at +2, +1, 0, −1 and −2, (+1/0) lies 0.33 eV inside the conduction band.", "The remaining notes are on the crystal's structure and ground state.", "The crystal lies 30 meV per atom above another structure of this formula, one from the Materials Project in space group Pmn2_1."]}, "run_times": {"this_property": ["Our DFT code, r²SCAN single point, 2 runs (6 atoms): 4 s (98 k-points) and 4 s (363 k-points) on 4 vCPUs (AMD EPYC 9R45).", "Our DFT code, r²SCAN single point with band energies, 4 runs (6 atoms): from 4 s (98 k-points, bands at 24 k-points) to 9 s (128 k-points, bands at 4 k-points) on 4 vCPUs, summing to 25 s.", "Our DFT code, HSE06 single point with band energies (6 atoms, 128 k-points, bands at 2 k-points): 77 s on 16 vCPUs (Intel Xeon).", "Our DFT code, r²SCAN DFPT Γ-point phonons, permittivity and Born charges with their ground state (6 atoms, 243 k-points, further k-points of its own for the field's response): 71 s on 4 vCPUs (AMD EPYC 9R45).", "pydefect, finite-size charge corrections, 46 runs: 2 to 4 s each on 4 vCPUs (Intel Xeon), summing to 1.7 min.", "Its runs, timed or not, include those on the perfect crystal, and the semilocal search for the defect's structures."]}}